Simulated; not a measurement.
{"formula": "SrZr6O2F22", "space_group": "P6_3mc", "property": "point defect", "of": {"defect": "Li on Sr's site"}, "method": {"name": "r²SCAN supercell at one k-point, searched from several starting structures in PBEsol, corrected for its size, and set against HSE06's band edges", "program": "VASP 6.6.1, with our DFT code for the band edges and the permittivity, and pydefect 0.10.1 for the correction", "known_error": "Twenty-four acceptors' levels were 0.26 eV from measured ones on average, and mostly too deep; formation energies were 0.5 eV off for Schottky and Frenkel pairs, nearly all in halides, and a like calculation of neutral oxygen vacancies was 0.8 eV off."}, "notes": ["Charges from +1 to −1 were calculated, in a supercell of 186 atoms whose images lie 13.0 Å apart. There, at one mean-value k-point, away from Γ, VASP relaxed nine defect structures with PBEsol, and then, with r²SCAN, the best at each charge that the defect held. A relaxation stops, often at its first step in the second functional, once it is predicted to gain under 4 meV more in the first or 8 meV in the second, and that gain is counted. One that runs out of steps may have up to 50 meV left. The size correction (after Kumagai and Oba) uses a static permittivity of 11 to 32 by axis.", "Only the nearest neighbours are listed, so longer bonds may be left out.", "The remaining notes are on the crystal's structure and ground state.", "The gap of a halide in r²SCAN is typically 25 to 35% too narrow, by our tests."], "caution": "Some of these results are doubtful; see the notes after them.", "values": {"stable_charges": null, "transition_levels": null, "formation_energy_with_fermi_level_at_valence_band_top_eV": null, "formation_energy_with_fermi_level_in_mid_gap_eV": null}, "structure": {"cell": {"a": 7.51, "c": 15.03}, "sites": [["Sr", "2b", "1/3", "2/3", 0.0069], ["Zr", "6c", 0.1731, 0.8269, 0.3751], ["Zr", "6c", 0.1791, 0.8209, 0.652], ["O", "2b", "1/3", "2/3", 0.3535], ["O", "2b", "1/3", "2/3", 0.6772], ["F", "2a", 0, 0, 0.3074], ["F", "6c", 0.1135, 0.8865, 0.118], ["F", "6c", 0.1244, 0.8756, 0.9275], ["F", "6c", 0.1971, 0.8029, 0.5148], ["F", "6c", 0.4918, 0.5082, 0.1143], ["F", "6c", 0.493, 0.507, 0.9114], ["F", "12d", 0.0019, 0.331, 0.7635]], "relaxed_in": "r²SCAN", "starting_structure": "a guess, made by putting other elements into another crystal's structure, and relaxing or resizing it with learned potentials"}, "ground_state": {"method": "r²SCAN", "program": "our DFT code", "energy_above_hull_meV_per_atom": 0, "magnetic_order": "none"}, "notes_on_the_results": {"notes": ["The perfect crystal gains by a distortion that a defect or a carrier set off in another calculation, so it is probably unstable at 0 K, and these numbers are for the undistorted form.", "The band edges are HSE06's, by our DFT code, 6.8 eV apart. Aligned by the mean electrostatic potential, HSE06's valence-band top lies 0.80 eV below r²SCAN's, and its conduction-band bottom 0.49 eV above r²SCAN's, whose gap is 5.48 eV with the supercell's settings. Unless it is said below, a deep level stays put while those edges move, so its depth changes by that edge's shift.", "The defect's levels aren't settled, since at a charge of 0 a run didn't finish or didn't settle.", "The study goes on without counting those runs of the defect, so none of the numbers below is settled. As the Fermi level rises through the gap, the defect's charge goes from 0 to −1. (0/−1) lies 1.89 eV above the valence-band top and 4.89 eV below the conduction-band bottom: its hole traps itself on a single O (one with 3 Zr neighbours). That comes from the closed shell's own orbital, counted from the band edge, which avoids the self-interaction that spreads such a carrier. This level moves with that edge, so HSE06's shift is no part of its depth.", "At a charge of −1, it has 6 F at 2.03 to 2.79 Å, where Sr had 9 F at 2.53 to 2.97 Å (of which 3 F are now 3.59 to 3.62 Å away), and lies 1.2 Å off the site. At a charge of 0 the defect has the trapped hole. 80% of its orbital is on one O. The O's 3 bonds to Zr, of 2.09 to 2.14 Å, lengthen by between 0.13 and 0.19 Å. The O moves 0.22 Å relative to those neighbours.", "Formation energy, not settled: 0.58 eV with the Fermi level in mid-gap (2.08 eV at the valence-band top and −2.80 eV at the conduction-band bottom), under the conditions of growth that favour the defect most, with chemical potentials, counted from the elements at 0 K, of −3.70 eV for Li and −7.86 eV for Sr, in equilibrium with O₂ gas at 1000 K and 1 bar, solid ZrF₄ from the Materials Project, solid ZrO₂ from the Materials Project and solid Li₂ZrF₆ from the Materials Project. Where the energy is below zero, the defect would form until it had moved the Fermi level.", "At a charge of 0 the defect can capture an electron from the conduction-band bottom, which frees 4.89 eV. Its luminescence isn't settled, since its levels aren't, so these numbers are only for information. The atoms then move, by 3.6 amu^½ Å in mass-weighted distance, and give 1.78 eV to phonons, so the emission peaks at 3.11 eV. Of that relaxation, 0.41 eV is the correction for the cell's size, mostly for the ions' polarisation beyond it. The motion and its forces are only those within the cell. By the forces that set off that motion, the phonons' mean energy is 48 meV, and so the Huang–Rhys factor is 37. That makes the band 0.69 eV wide at half its height in the cold, and 0.80 eV at 300 K. The two states' parabolas cross 1.4 eV up, which is the classical barrier to capture without light. Any error in HSE06's gap passes into these energies.", "At a charge of 0 at least one starting structure didn't settle, or rearranged the whole cell, and is left out."]}, "run_times": {"this_property": ["Our DFT code, r²SCAN single point (62 atoms, 18 k-points): 38 s on 4 vCPUs (AMD EPYC).", "Our DFT code, HSE06 single point with band energies (62 atoms, 18 k-points, bands at 1 k-point): 3.6 min on 32 vCPUs (AMD EPYC).", "Our DFT code, r²SCAN single point with band energies (62 atoms, 32 k-points, bands at 4 k-points): 21 s on 16 vCPUs (AMD EPYC).", "Our DFT code, r²SCAN DFPT Γ-point phonons, permittivity and Born charges with their ground state (62 atoms, 18 k-points, further k-points of its own for the field's response): 4.3 min on 16 vCPUs (AMD EPYC).", "pydefect, finite-size charge corrections, 16 runs: 2 to 4 s each on 4 vCPUs, summing to 41 s.", "Its runs, timed or not, include those on the perfect crystal, and any on an element, but not those behind its hull of competing phases."]}}